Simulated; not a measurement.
{"material": "amorphous Pb₄₅Nb₂₇Hf₂₀Bi₈ oxide", "nominal_atomic_percent": {"Bi": 3.02, "Hf": 7.56, "Nb": 10.21, "O": 62.19, "Pb": 17.01}, "how_its_cells_were_made": "The learned potential PET-MAD-S 1.6 cooled 6 melts of about 100 atoms (starting temperature 3800 to 4500 K) at 84 to 99 K/ps, with its pressure corrected to DFT's, to 45% of their starting temperature, and then to 300 K in a few ps. VASP, in r²SCAN+rVV10 without spin, then relaxed each glass's atoms and volume at 0 K. Springs kept the hot anions from pairing. So fast a quench leaves more disorder than a real glass has, and the composition may really crystallise or unmix.", "cell": "Number 4 of 6. One cell's values scatter about the glass's.", "atoms_in_the_cell": {"Bi": 3, "Hf": 8, "Nb": 9, "O": 60, "Pb": 17}, "structure": {"method": "A learned potential's quench, last relaxed in r²SCAN+rVV10 by our DFT code.", "cubic_cell_side_angstrom": 11.534, "positions_angstrom": {"Bi": [[8.65, 5.81, 4.06], [0.41, 2.63, 1.35], [1.04, 2.22, 8.68]], "Hf": [[5.78, 3.98, 9.64], [0.97, 10.39, 2.4], [5.24, 5.16, 4.06], [4.98, 7.18, 9.86], [0.12, 1.84, 4.79], [6.22, 6.3, 7.05], [11.29, 7.54, 3.21], [1.98, 4.61, 4.45]], "Nb": [[3.63, 9.78, 8.48], [8.17, 6.45, 9.91], [10.5, 11.37, 10.89], [10.8, 5.9, 0.37], [2.55, 4.35, 10.82], [8.0, 2.11, 3.53], [5.77, 8.4, 3.82], [9.58, 7.95, 6.67], [3.11, 11.23, 5.06]], "O": [[1.32, 8.79, 3.64], [5.28, 7.07, 5.34], [4.52, 9.59, 4.69], [7.2, 9.44, 4.05], [2.48, 4.04, 8.88], [8.9, 7.49, 8.52], [0.54, 7.03, 1.36], [9.18, 9.72, 6.87], [1.09, 3.04, 3.4], [5.22, 10.72, 8.29], [9.67, 6.61, 2.2], [4.51, 0.79, 5.42], [11.04, 9.83, 9.78], [6.81, 2.41, 1.98], [2.89, 10.1, 6.71], [6.07, 7.93, 8.21], [2.21, 4.05, 1.18], [2.69, 11.24, 3.22], [3.37, 6.12, 10.74], [11.21, 3.77, 8.61], [3.35, 7.87, 8.43], [9.57, 1.55, 11.43], [8.91, 10.45, 11.29], [11.5, 0.26, 3.51], [1.67, 0.74, 5.62], [0.29, 11.34, 0.64], [0.61, 6.02, 4.19], [2.25, 10.55, 9.41], [7.49, 5.18, 8.51], [11.34, 7.91, 7.1], [6.77, 6.64, 3.36], [4.4, 9.05, 10.44], [4.91, 5.56, 8.49], [2.78, 5.39, 6.21], [3.85, 3.63, 4.19], [0.67, 5.47, 10.77], [10.61, 9.39, 2.36], [8.06, 6.61, 6.17], [9.62, 7.33, 11.17], [2.23, 9.48, 0.98], [9.77, 2.6, 3.8], [6.32, 5.75, 10.71], [10.88, 0.83, 9.25], [7.22, 3.99, 3.97], [5.14, 4.72, 2.05], [3.41, 6.18, 3.71], [5.85, 2.7, 8.11], [7.1, 8.01, 10.6], [10.49, 1.9, 6.38], [9.28, 5.02, 10.59], [10.64, 4.27, 1.29], [1.01, 3.5, 5.88], [5.04, 8.57, 2.09], [7.09, 3.1, 10.85], [4.25, 3.47, 10.88], [7.31, 1.38, 5.12], [9.85, 7.81, 4.71], [1.3, 2.69, 10.74], [5.72, 4.55, 6.02], [8.33, 0.45, 2.61]], "Pb": [[3.0, 7.0, 1.59], [4.25, 10.31, 0.77], [7.23, 4.57, 1.17], [11.47, 10.55, 7.69], [1.3, 8.65, 10.56], [9.17, 2.9, 9.62], [7.38, 0.92, 0.4], [6.28, 11.0, 6.04], [9.49, 10.6, 4.02], [7.43, 9.66, 9.09], [10.54, 4.14, 6.58], [4.15, 2.75, 2.0], [7.47, 3.15, 6.66], [3.87, 3.21, 6.74], [2.75, 7.7, 5.41], [8.48, 8.62, 1.15], [1.67, 6.05, 8.08]]}}, "density": {"method": "The volume that VASP's r²SCAN+rVV10 gave after the learned potential's quench.", "known_error": "It was 4% from the measured density (root mean square) in 45 oxide glasses and dense films.", "g_per_cm3": 7.98}, "thermal_conductivity": {"method": "Calculated by the harmonic theory of Allen and Feldman, in r²SCAN+rVV10 without spin, by our plane-wave PAW DFT code. That relaxed the cell's atoms again at its volume, to 0.003 eV/Å, and found its force constants by perturbation theory, at 500 eV and Γ. They were interpolated to 4×4×4 wavevectors, with the long-ranged forces of the Born charges. A mode's diffusivity sums its couplings to the others by the heat flux, and we gave that sum's delta function a Gaussian's standard deviation of 0.89 meV, which is four spacings of the lower half of the modes. The modes have Bose–Einstein statistics, and the structure is frozen at every temperature. Anharmonicity, the long free paths of sound waves, any electrons' heat and a film's interfaces are left out.", "known_error": "It usually reads low, and it failed its check on films. For about 55 bulk oxide glasses at room temperature, it gave a median 0.8 of the measured value, and 0.65 to 1.1 for eight in ten. About a quarter of those were measured as diffusivities, which we multiplied by our own heat capacities. For 19 oxide and nitride films the median was 0.8 too, but that range was 0.5 to 1.6, and it predicted the changes between one laboratory's films no better than assuming none. In–Zn and In–Ga–Zn oxides read 0.45 to 0.75, and no oxide of Hf or Zr could be checked. Other temperatures are nearly unchecked, and the cold values can be much lower still, as Si₃N₄'s was at 100 K.", "cautions": ["Some of these results are doubtful; see the notes after them."], "at_300_k_w_per_m_k": 0.556, "along_x_y_and_z_at_300_k_w_per_m_k": [0.584, 0.466, 0.619], "by_temperature_w_per_m_k": {"100 K": 0.298, "150 K": 0.396, "200 K": 0.469, "250 K": 0.52, "300 K": 0.556, "400 K": 0.601, "500 K": 0.625, "600 K": 0.639}, "notes_on_the_results": {"cautions": ["In this cell, some interpolated modes away from Γ are imaginary, and are left out."]}}, "dielectric_response": {"method": "Perturbation theory in r²SCAN+rVV10 by our DFT code, on a shifted 2×2×2 mesh, with the ions' part from the harmonic modes at Γ. One soft mode can dominate that part in a cell.", "known_error": "These weren't themselves checked against measurements. In 356 oxide cells both constants were a median 2% above those of a method in VASP, whose static constant erred by about 25% against measured oxides. That one was 1.6 to 1.8 times too high for five of nine films with much La or Zr, and only 0.4 to 0.6 of the four highest measured constants, those of Nb₂O₅, SrTa₂O₆, LaLuO₃ and a bismuth borate.", "electronic_dielectric_constant": 5.03, "static_dielectric_constant": 35.7, "mean_born_charges_e": {"Bi": 4.25, "Hf": 5.12, "Nb": 5.62, "O": -2.64, "Pb": 3.17}}, "run_times": ["r²SCAN+rVV10 relaxation, perturbation theory with a field and Allen–Feldman sums in our DFT code (97 atoms): 827 s on 16 vCPUs (AMD EPYC)."]}